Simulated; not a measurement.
{"formula": "SrLa5Sb6", "space_group": "C2/m", "property": "relaxed structure and formation energy", "method": {"name": "r²SCAN+rVV10", "program": "our DFT code"}, "notes": ["A learned potential took the relaxation's first steps, and DFT finished it. No distortion of lower symmetry was looked for, except any that an order of spins or orbitals brings, so the crystal may be unstable against one.", "The values with spin–orbit coupling rest on a further run, with no atom moved. All the others leave it out. In our tests on six compounds, our DFT code and VASP differed by 0.01 eV per atom on average in the coupling's effect on the formation energy.", "The hull is built from a list of measured and predicted phases of these elements, in the same method. Most of those were relaxed by a learned potential and then loosely by DFT, which in a few left the potential's cell as it was.", "The states at the Fermi level are averaged over about 0.1 eV.", "A label such as La1 counts that element's sites, in the structure's order.", "Our list of phases has no other structure of this formula, so none was compared."], "values": {"formation_energy_eV_per_atom": -1.421, "energy_above_hull_meV_per_atom": 38, "cohesive_energy_eV_per_atom": 4.74, "band_gap_eV": 0.0, "states_at_fermi_level_per_eV_per_atom": 0.43, "unenhanced_sommerfeld_coefficient_mJ_per_K2_per_mol_of_atoms": 1.01, "density_g_per_cm3": 5.95, "volume_Å3_per_atom": 35.21, "magnetic_order": "none", "formation_energy_with_spin_orbit_eV_per_atom": -1.433, "band_gap_with_spin_orbit_eV": 0.0, "dimensions_of_bonding": 3, "is_polar": false, "nearest_neighbours_Å": {"La–Sb": 3.22, "Sr–Sb": 3.33}, "neighbours": {"Sr": "6 Sb (2 at 3.33 and 4 at 3.34 Å) [octahedron]", "La1": "6 Sb (2 at 3.22 and 4 at 3.28 Å) [octahedron]", "La2": "6 Sb at 3.27 Å [octahedron]", "La3": "6 Sb (2 at 3.24, 2 at 3.27 and 2 at 3.29 Å) [octahedron]", "Sb1": "5 La (1 at 3.22 and 4 at 3.27 Å) and 1 Sr at 3.33 Å", "Sb2": "5 La at 3.24 to 3.29 Å and 1 Sr at 3.34 Å"}, "lowest_mixture_of_other_formulas": [{"formula": "LaSb", "space_group": "Fm-3m", "share_of_atoms": 0.833, "formation_energy_eV_per_atom": -1.52, "structure_is_from": "the Materials Project"}, {"formula": "SrSb", "space_group": "P-62m", "share_of_atoms": 0.167, "formation_energy_eV_per_atom": -1.161, "structure_is_by_analogy": true}], "energy_above_that_mixture_meV_per_atom": 38}, "structure": {"cell": {"a": 8.03, "b": 13.907, "c": 8.025, "beta": 109.47}, "sites": [["Sr", "2a", 0, 0, 0], ["La", "2d", 0, 0.5, 0.5], ["La", "4g", 0, 0.3328, 0], ["La", "4h", 0, 0.1647, 0.5], ["Sb", "4i", 0.2558, 0, 0.7474], ["Sb", "8j", 0.2453, 0.33, 0.7466]], "relaxed_in": "r²SCAN+rVV10", "before_relaxation": {"source": "a calculated one from the Alexandria database", "space_group": "C2/m", "cell": {"a": 8.044, "b": 13.949, "c": 8.055, "beta": 109.47}, "sites": [["Sr", "2a", 0, 0, 0], ["La", "2d", 0, 0.5, 0.5], ["La", "4g", 0, 0.3327, 0], ["La", "4h", 0, 0.1645, 0.5], ["Sb", "4i", 0.2565, 0, 0.7471], ["Sb", "8j", 0.2448, 0.3297, 0.7461]]}}, "notes_on_the_results": {"notes": ["The formation energy is relative to fcc Sr (ferromagnetic in r²SCAN+rVV10, unlike the real metal; the moments lower that metal by about 8 meV per Sr atom), double hcp La and rhombohedral Sb.", "No lower state came from starting with parallel spins."], "on_the_method": {"known_error": "On compounds with a large volume per atom in our tests, it missed measured formation enthalpies by 0.06 eV per atom and volumes by 1.7% on average. Its competing phases and elements may have used any of our builds. Put on one zero, their energies agreed within 0.13 meV per atom in nine of ten, but about one magnetic run in fifty ended in another state."}}, "run_times": {"relaxation_and_ground_state": ["The learned potential PET-MAD, first guess at the structure, which DFT may not use (12 atoms): 8 s on 4 vCPUs (Intel Xeon).", "Our DFT code, r²SCAN+rVV10 single point (12 atoms, 3×3×3 k-mesh, spin-polarised): 21 s on 4 vCPUs (AMD EPYC).", "Our DFT code, r²SCAN+rVV10 single point, 3 runs (12 atoms, 84 k-points, light settings): from 8 s to 12 s (spin-polarised) on 16 vCPUs (AMD EPYC), summing to 31 s.", "Our DFT code, r²SCAN+rVV10 relaxation, 2 runs (12 atoms): 21 s (96 k-points, 5 steps) and 24 s (6×6×6 k-mesh, 3 steps) on 16 vCPUs (AMD EPYC).", "Our DFT code, r²SCAN+rVV10 single point with band energies (12 atoms, 5×5×5 k-mesh, bands at 150 k-points): 24 s on 16 vCPUs (AMD EPYC).", "Our DFT code, r²SCAN+rVV10 single point with density of states (12 atoms, 60 k-points, 480-point k-mesh for the density of states): 23 s on 16 vCPUs (AMD EPYC).", "Our DFT code, r²SCAN+rVV10+SOC single point with density of states (12 atoms, 60 k-points, 480-point k-mesh for the density of states): 93 s on 16 vCPUs (AMD EPYC).", "Together these used 60 vCPU-minutes."]}}